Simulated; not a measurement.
{"formula": "PtPb", "space_group": "P6_3/mmc", "property": "relaxed structure and ground state", "method": {"name": "vdW-DF2", "program": "VASP 6.6.1", "in_general": "The crystal is relaxed with density functional theory in VASP, a plane-wave PAW code, using vdW-DF2, a nonlocal van der Waals functional, with spin. DFT starts from a learned potential's guess (PET-MAD or PET-OMat) where that lies near the starting structure, and from the starting structure too where the guess goes far. A few collinear magnetic orders are tried wherever a moment survives, and the relaxation keeps the starting symmetry unless such an order lowers it. All this is at 0 K, for perfectly ordered crystals, without zero-point energy, spin–orbit coupling or a Hubbard U. VASP gives the energies, forces and stresses, and our own optimiser moves the atoms and the cell, with the stress corrected for the finite cutoff."}, "values": {"volume_Å3_per_atom": 26.52, "density_g_per_cm3": 12.6, "formation_energy_eV_per_atom": -0.298, "band_gap_eV": 0.0, "magnetic_order": "none"}, "structure": {"cell": {"a": 4.603, "c": 5.781}, "sites": [["Pt", "2a", 0, 0, 0], ["Pb", "2c", "1/3", "2/3", 0.25]], "relaxed_in": "vdW-DF2", "starting_structure": "a calculated one from the Materials Project", "before_relaxation": {"space_group": "P6_3/mmc", "cell": {"a": 4.327, "c": 5.525}, "sites": [["Pt", "2a", 0, 0, 0], ["Pb", "2c", "1/3", "2/3", 0.25]]}}, "notes_on_the_results": {"notes": ["Relaxed PtPb: space group P6_3/mmc, 4 atoms in the primitive cell, 26.52 Å³ per atom, 12.60 g/cm³", "Neighbours: Pt has 2 Pt at 2.89 Å and 6 Pb at 3.03 Å. Pb has 6 Pt at 3.03 Å. The shortest Pb–Pb distance is 3.93 Å.", "Formation energy: −0.298 eV per atom, from fcc Pt (space group Fm-3m) and fcc Pb (space group Fm-3m).", "Magnetism: no moments. No lower state came from starting with parallel spins.", "Band gap (vdW-DF2): none, so it is a metal. The density of states at the Fermi level, averaged over about 0.1 eV, is 0.55 per eV per atom."]}, "run_times": {"this_calculation": ["VASP, vdW-DF2 single point, 3 runs (4 atoms, light settings): from 25 s (4×4×4 k-mesh, spin-polarised) to 48 s (294 k-points) on 16 vCPUs, summing to 2.0 min.", "The learned potential PET-OMat, finite-difference Hessian to precondition DFT's relaxation, 2 runs (4 atoms): 8 to 9 s each on 4 vCPUs (AMD EPYC).", "VASP, vdW-DF2 relaxation, 2 runs (4 atoms): 1.8 min (294 k-points, 4 steps) and 3.1 min (1,296 k-points, 3 steps) on 16 vCPUs (AMD EPYC).", "VASP, vdW-DF2 single point with band energies (4 atoms, 567 k-points, bands at 109 k-points): 1.7 min on 16 vCPUs (AMD EPYC).", "Together these used 2.3 vCPU-hours."]}}